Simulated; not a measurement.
{"formula": "Rb2Tl2GeO4", "space_group": "P2_1/m", "property": "band gap", "method": {"name": "HSE06, without phonons or spin–orbit coupling, but for the values that name the coupling", "program": "dft", "known_error": "In our tests on 150 semiconductors to which it gave 1 to 4 eV, HSE06 missed the measured gap by 0.3 eV on average, and was up to about 1 eV too narrow in ionic ones."}, "notes": ["HSE06's band edges were sought on its k-mesh, at points where the ground state's bands lie at or near their edges, and where its own levels pointed to a narrower gap. So a place that symmetry doesn't fix is usually taken from those bands, and is only rough.", "The change that spin–orbit coupling makes to the gap is from HSE06 made self-consistent with it.", "In our tests on 16 gaps under 4 eV, HSE06 with the coupling was 0.2 eV narrower than measured on average, and it can be 1 eV narrower in an ionic crystal.", "Coordinates of k are in the reciprocal axes of the conventional cell."], "structure": {"cell": {"a": 5.704, "b": 5.862, "c": 10.97, "beta": 98.52}, "sites": [["Rb", "2e", 0.1965, 0.25, 0.2967], ["Rb", "2e", 0.7655, 0.25, 0.492], ["Tl", "2e", 0.5856, 0.25, 0.089], ["Tl", "2e", 0.9823, 0.25, 0.8973], ["Ge", "2e", 0.3468, 0.25, 0.7027], ["O", "2e", 0.2728, 0.25, 0.5431], ["O", "2e", 0.6578, 0.25, 0.7392], ["O", "4f", 0.2097, 0.0143, 0.7684]], "relaxed_in": "r²SCAN+rVV10", "starting_structure": "a calculated one from the Open Quantum Materials Database"}, "values": {"band_gap_eV": 2.44, "gap_type": "indirect, but nearly direct", "valence_top_at": "near k = (0, 0.22, 0)", "conduction_bottom_at": "near k = (0, 0.08, 0)", "least_direct_gap_eV": 2.47, "least_direct_gap_at": "near k = (0, 0.08, 0)", "band_gap_with_spin_orbit_eV": 2.38, "gap_type_with_spin_orbit": "indirect", "least_direct_gap_with_spin_orbit_eV": 2.41}, "ground_state": {"method": "r²SCAN+rVV10", "program": "dft", "energy_above_hull_meV_per_atom": 0, "band_gap_eV": 2.1, "band_gap_with_spin_orbit_eV": 2.03, "magnetic_order": "none"}, "notes_on_the_results": {"notes": ["At their nearest, the two edges' k-points lie 0.15 Å⁻¹ apart.", "The remaining notes are on the crystal's structure and ground state.", "The crystal's relaxation began in space group P-1 with 18 atoms in the primitive cell, and ended within 0.03 Å of the higher symmetry of space group P2_1/m."]}, "run_times": {"this_property": ["HSE06 single point with band energies, 2 runs (18 atoms): 14 s (12 k-points, bands at 2 k-points) and 39 s (32 k-points, bands at 6 k-points) on 16 vCPUs (Intel Xeon).", "HSE06+SOC single point with band energies (18 atoms, 12 k-points, bands at 2 k-points): 95 s on 32 vCPUs (Intel Xeon).", "Together these used 65 vCPU-minutes."]}}